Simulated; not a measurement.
{"subject": "Segregation of Pt to the coincidence interface of Mo(110) with bcc Ta(110)", "series": ["Guests at the coincidence interface of Mo(110) with bcc Ta(110), in which the guest changes", "Pt at the interfaces of Mo (bcc), in which the other material or the faces that meet changes"], "method": "Plane-wave PAW r²SCAN, at a cutoff of 570 eV, with no spin–orbit coupling, zero-point energy or entropy. The periodic cell has 87 sites and one guest for every 0.63 nm² of the interface, 8.2 Å from its images. Its size is fixed, and its second interface, whose atoms are held, is 13.6 Å away across the Mo. The learned potential PET-MAD proposed forms at the interface from 40 starts. r²SCAN relaxed 7 of those forms, mostly the likeliest to be lowest. The perfect crystal, in a cell of 128 sites, was searched likewise. The starts had the guest both on sites and in holes, and an atom that it replaces goes to the perfect crystal. The interface has more symmetry than the whole cell, so some of the forms that were relaxed may be near copies. Only the lowest of any that match is listed. A guest beside a vacancy wasn't tried, and a large one may lie lower there. Nor was it tried on the sites of the Ta or inside that, where it may lie lower. Relaxations ran to 0.015 eV/Å, looser than the program's default, on 6 k-points with a Gaussian smearing of 0.25 eV. Each energy is a single point on 38 k-points, at a smearing of 0.15 eV, with a search for lower electronic states, extrapolated to no smearing. In those the program solves a few k-points and interpolates to the rest, which isn't its default, and the search's trials take a coarser mesh. The other cells' meshes are about as dense. The other methods are such single points on r²SCAN's lowest structures, scaled to their own volume of Mo: PBEsol (330 eV, lengths × 0.9932) and RPBE (330 eV, lengths × 1.008). Neighbours are an element's atoms up to 1.25 times as far as its nearest. A segregation energy is a form's energy less that of the guest's lowest form in the perfect crystal, so a negative one means that the interface binds it. Whether the guest would dissolve or precipitate isn't tested.", "known_errors": "In our tests on 6 cases at interfaces, twice the area moved the lowest segregation energy by 0.04 eV on average (8% of the mean size, and at most 0.11 eV), and the change in the work of separation by 0.07 eV on average (8% of the mean size, and at most 0.18 eV). Harder searches on other potentials found a form over 0.05 eV lower, in the bulk or at the interface, in none of 20 random cases, and on the faces in 4 of 20. None of those tests had a compound wire or SiO2. ", "lab_check": "Too few measurements could be compared to pass or fail our segregation energies at interfaces. Against the only one, a loosely measured enthalpy at Al's interface with Al₂O₃, r²SCAN bound the guest too weakly, by 57% of the measured size.", "clean_interface": {"method": "r²SCAN", "surface_cells_of_wire_and_partner": [9, 8], "angle_between_their_shortest_lattice_vectors_deg": 19.5, "wire_strain_percent": 0, "partner_principal_strains_percent": [1.1, 1.1], "wire_thickness_A": 13.6, "partner_thickness_A": 9.3, "wire_atoms_in_a_full_layer": 9, "wire_atoms_added_at_the_interface": 1, "wires_outer_layers": [{"atoms": 1, "spacing_from_the_partners_first_layer_A": 0.08}, {"atoms": 9, "spacing_from_the_partners_first_layer_A": 2.32}], "pairs_across_the_interface": {"Mo-Ta": {"shortest_A": 2.66, "within_3.89_A": {"pairs_per_nm2": 64.9, "mean_A": 3.0}}}, "work_of_separation_J_m2": 5.29, "parted_face": "The faces keep the interface's own arrangement or number of atoms, so they aren't both perfect.", "work_of_adhesion_against_a_perfect_face_J_m2": 5.01, "work_of_parting_one_layer_within_the_wire_J_m2": 6.02, "found_by": "learned potentials' searches over translations and the number of the wire's atoms, with the lowest forms relaxed in r²SCAN. The orientation and termination were chosen, and the interface was kept sharp."}, "doubts": ["Some of these results are doubtful; see the notes after them."], "in_the_perfect_crystal": [{"form": "in place of Mo", "r²SCAN": {"site_without_the_guest": {"neighbours": "14 Mo at a mean 2.91 Å", "Voronoi_volume_A3": 15.6}, "guest_to_neighbours_A": {"Mo": [2.78, 2.78, 2.78, 2.78, 2.78, 2.78, 2.78, 2.79, 3.1, 3.1, 3.1, 3.1, 3.1, 3.1]}, "guest_Voronoi_volume_A3": 16.1, "largest_move_of_the_host_A": 0.06, "guest_Bader_charge_e": -1.36}}], "at_the_interface": [{"form": "in place of Mo, 1.0 Å from the plane, towards the Ta (the roomiest site)", "r²SCAN": {"site_without_the_guest": {"neighbours": "4 Mo at a mean 2.96 Å and 7 Ta at a mean 2.81 Å", "Voronoi_volume_A3": 16.6}, "guest_to_neighbours_A": {"Ta": [2.67, 2.67, 2.67, 2.78, 2.78, 2.87, 3.25], "Mo": [2.73, 2.81, 3.14, 3.14]}, "guest_Voronoi_volume_A3": 16.7, "largest_move_of_the_host_A": 0.09, "guest_Bader_charge_e": -1.76, "segregation_energy_eV": -1.46}}, {"form": "in place of Mo, 1.3 Å from the plane", "r²SCAN": {"site_without_the_guest": {"neighbours": "10 Mo at a mean 2.89 Å and 4 Ta at a mean 3.02 Å", "Voronoi_volume_A3": 16.0}, "guest_to_neighbours_A": {"Mo": [2.74, 2.74, 2.77, 2.78, 2.88, 2.88, 3.13, 3.13, 3.19, 3.24], "Ta": [2.8, 2.8, 2.98, 3.1]}, "guest_Voronoi_volume_A3": 16.4, "largest_move_of_the_host_A": 0.08, "guest_Bader_charge_e": -1.47, "segregation_energy_eV": -0.28}}, {"form": "in place of Mo, 1.3 Å from the plane", "r²SCAN": {"site_without_the_guest": {"neighbours": "10 Mo at a mean 2.89 Å and 4 Ta at a mean 3.02 Å", "Voronoi_volume_A3": 16.0}, "guest_to_neighbours_A": {"Mo": [2.74, 2.74, 2.77, 2.77, 2.86, 2.87, 3.13, 3.14, 3.2, 3.2], "Ta": [2.78, 2.81, 3.06, 3.06]}, "guest_Voronoi_volume_A3": 16.4, "largest_move_of_the_host_A": 0.06, "guest_Bader_charge_e": -1.47, "segregation_energy_eV": -0.26}}, {"form": "in place of Mo, 1.3 Å from the plane", "r²SCAN": {"site_without_the_guest": {"neighbours": "11 Mo at a mean 2.92 Å and 3 Ta at a mean 2.94 Å", "Voronoi_volume_A3": 15.8}, "guest_to_neighbours_A": {"Ta": [2.74, 2.8, 3.21], "Mo": [2.75, 2.77, 2.77, 2.77, 2.81, 2.83, 3.07, 3.12, 3.13, 3.14, 3.16]}, "guest_Voronoi_volume_A3": 16.2, "largest_move_of_the_host_A": 0.12, "guest_Bader_charge_e": -1.45, "segregation_energy_eV": -0.16}}, {"form": "in place of Mo, 3.5 Å from the plane (the tightest site)", "r²SCAN": {"site_without_the_guest": {"neighbours": "14 Mo at a mean 2.90 Å", "Voronoi_volume_A3": 15.5}, "guest_to_neighbours_A": {"Mo": [2.76, 2.76, 2.76, 2.77, 2.77, 2.77, 2.78, 2.79, 3.07, 3.1, 3.11, 3.12, 3.12, 3.13]}, "guest_Voronoi_volume_A3": 16.0, "largest_move_of_the_host_A": 0.06, "guest_Bader_charge_e": -1.34, "segregation_energy_eV": 0.22}}], "lowest_form": {"segregation_energy_eV": {"r²SCAN": -1.46, "PBEsol": -1.32, "RPBE": -1.32}, "agreement": "The methods agree on the sign. In r²SCAN, PBEsol and RPBE the interface binds the guest. They span 0.14 eV, or 10% of the largest."}, "cohesion": {"method": "The cell is parted between its two materials by 13 Å of vacuum, with a dipole correction, and relaxed. The change in the work of separation is the guest's energy on the faces less that in its lowest form at the interface (Rice and Wang's measure), so a positive one strengthens it and a negative one embrittles it. This is ideal brittle parting, with no plasticity, and it matters only as far as the guest gathers there. r²SCAN relaxed 2 of the potential's forms on the faces. The two materials stay joined at the cell's second interface.", "lab_check": "This sort missed its lab check, of the sign of a guest's effect on adhesion. With the guest in the lowest form that counted on either face, r²SCAN (in some cases r²SCAN+rVV10) had the right sign in 12 of 13 cases where it lowers a measured adhesion, and in 6 of 11 where it raises one (3 of 11 before we found values on oxides' faces unsound, and stopped counting them). With the guest kept on the wire's face those were 9 of 13 and 9 of 11. Most of the measurements are loose, and a bare face can be far more reactive than a real one.", "doubts": ["Some of these results are doubtful; see the notes after them."], "with_the_guest_on_the_face_of_the_wire": {"form": "in place of Mo, in the outermost plane of the face of Mo, which is only of adatoms", "r²SCAN": {"site_without_the_guest": {"neighbours": "4 Mo at a mean 2.58 Å"}, "guest_to_neighbours_A": {"Mo": [2.52, 2.52, 2.87, 2.87]}, "largest_move_of_the_host_A": 0.11, "guest_Bader_charge_e": -0.81, "change_in_work_function_eV": 0.47, "segregation_energy_eV": -2.04}, "change_in_work_of_separation_eV_per_guest": {"r²SCAN": -0.59, "PBEsol": -0.61, "RPBE": -0.75}, "at_this_coverage": {"r²SCAN": {"J_m2": -0.15, "percent_of_the_clean_work": -2.8}}, "agreement": "The methods agree on the sign. In r²SCAN, PBEsol and RPBE it lowers the work of this parting, which isn't the easiest. They span 0.16 eV, or 21% of the largest."}, "with_the_guest_on_the_face_of_the_other_material": {"form": "1.8 Å beyond the outermost plane of the face of Ta, with one Mo site left empty on the other face", "r²SCAN": {"site_without_the_guest": {"neighbours": "4 Mo at a mean 2.58 Å"}, "guest_to_neighbours_A": {"Ta": [2.54, 2.54, 2.88, 2.89]}, "largest_move_of_the_host_A": 0.12, "guest_Bader_charge_e": -1.08, "change_in_work_function_eV": -0.26, "segregation_energy_eV": -2.98}, "change_in_work_of_separation_eV_per_guest": {"r²SCAN": -1.53, "PBEsol": -1.4, "RPBE": -1.6}, "at_this_coverage": {"r²SCAN": {"J_m2": -0.39, "percent_of_the_clean_work": -7.3}}, "agreement": "The methods agree on the sign. In r²SCAN, PBEsol and RPBE it lowers the work of separation of the interface. They span 0.20 eV, or 13% of the largest."}, "notes_on_the_results": {"doubts": ["The site that is left empty held a loosely bound atom. The value with the guest on the Ta includes that gain, while those of guests that leave no site empty don't."]}}, "structure": {"about": "The lowest form at the interface, relaxed in r²SCAN, in Å, from the guest outwards. The interface is normal to z.", "cell": [[8.186, 0.0, 0.0], [-2.729, 7.718, 0.0], [-0.627, 1.257, 22.919]], "atoms": "Pt 0.00 0.00 0.00; Ta 2.67 0.07 0.11; Ta -0.82 2.54 0.10; Ta 0.53 0.72 2.52; Mo -0.87 -1.23 -2.28; Ta -2.77 0.20 0.09; Ta 1.11 -2.55 0.09; Mo 0.97 1.37 -2.25; Ta -1.66 -2.34 0.04; Mo 1.87 -1.20 -2.21; Mo -1.76 1.37 -2.21; Ta 1.87 2.65 0.15; Ta -2.21 -0.47 2.62; Ta 0.28 -2.26 2.62; Ta -2.27 2.52 2.61; Ta 3.14 -1.31 2.62; Mo 0.07 -3.78 -2.21; Mo -3.59 -1.19 -2.21; Ta 0.33 3.57 2.55; Ta 3.27 1.52 2.55; Mo 0.06 0.09 -4.44; Ta 3.80 -2.49 0.11; Ta -3.61 2.76 0.11; Ta -2.39 -3.36 2.52; Ta -0.93 -1.33 4.84; Mo -2.67 -3.77 -2.22; Mo -2.67 0.09 -4.43; Mo 0.98 -2.49 -4.43; Ta -0.91 1.57 4.85; Ta 1.81 -0.36 4.85; Mo 2.80 -3.79 -2.22; Mo -4.51 1.38 -2.21; Mo 2.79 0.09 -4.43; Mo -0.85 2.66 -4.43; Mo -1.76 -2.49 -4.45; Mo 1.89 2.67 -4.46; Ta 1.79 2.52 4.85; Ta -3.64 0.59 4.88; Ta 1.75 -3.26 4.87; Mo 3.69 -2.48 -4.43; Mo -3.57 2.66 -4.43; Mo -0.85 -1.19 -6.66; Mo 0.97 1.38 -6.66; Ta 4.48 -2.31 4.87; Ta -3.69 3.47 4.85; Mo 1.88 -1.19 -6.66; Mo -1.76 1.38 -6.66; Ta 0.55 0.50 7.14; Ta -2.23 -0.29 7.16; Ta 0.34 -2.39 7.16; Mo -3.58 -1.19 -6.66; Mo 0.06 -3.77 -6.66; Ta 3.15 -1.34 7.15; Ta 0.36 3.37 7.16; Ta -2.31 2.52 7.19; Ta 3.20 1.66 7.16; Mo -2.67 -3.77 -6.66; Mo 2.79 -3.77 -6.67; Mo -4.48 1.38 -6.67; Ta -2.44 -3.18 7.14; Mo 0.06 0.10 -8.90; Mo -2.66 0.10 -8.89; Mo 0.98 -2.48 -8.90; Mo -0.84 2.67 -8.89; Mo 2.80 0.10 -8.90; Mo -1.75 -2.47 -8.90; Mo 1.89 2.67 -8.90; Mo -0.63 1.41 9.51; Mo 0.34 -1.14 9.59; Mo 2.10 1.35 9.59; Mo -3.57 2.67 -8.90; Mo 3.71 -2.47 -8.90; Mo -2.36 -1.28 9.59; Mo -3.31 1.33 9.56; Mo 3.08 -1.20 9.73; Mo -1.44 3.97 9.56; Mo 1.33 3.95 9.59; Mo -4.12 3.88 9.51; Mo -0.85 -1.18 -11.10; Mo 0.97 1.40 -11.11; Mo 1.85 -1.15 -11.12; Mo -1.75 1.39 -11.13; Mo -3.57 -1.18 -11.11; Mo 0.08 -3.76 -11.11; Mo -2.62 -3.78 -11.12; Mo -4.47 1.38 -11.11; Mo 2.80 -3.76 -11.11"}, "notes_on_the_results": {"doubts": ["One added Mo atom has entered the first layer of Ta, so this interface isn't quite sharp, and further mixing wasn't tried."]}, "run_times": ["relaxations with the learned potential PET-MAD, which propose the guest's sites, 3 runs (87 to 128 atoms): 72 to 127 s each on 16 vCPUs (AMD EPYC, Intel Xeon).", "r²SCAN relaxation, 13 runs (87 to 129 atoms): 215 to 1,691 s each on 8 vCPUs (AMD EPYC, Intel Xeon).", "r²SCAN single point, with a search for lower electronic states, in the DFT code, 4 runs (87 to 128 atoms): 343 to 1,957 s each on 16 vCPUs (AMD EPYC, AMD EPYC 9755, Intel Xeon 6975P-C).", "PBEsol stresses of the perfect crystal, for its lattice, in the DFT code (1 atoms): 5 s on 16 vCPUs (AMD EPYC).", "PBEsol single point, with a search for lower electronic states, in the DFT code, 2 runs (128 atoms): 23 s each on one H100.", "RPBE stresses of the perfect crystal, for its lattice, in the DFT code (1 atoms): 4 s on 16 vCPUs (AMD EPYC).", "RPBE single point, with a search for lower electronic states, in the DFT code, 2 runs (128 atoms): 15 to 20 s each on one H100.", "r²SCAN single point, with a search for lower electronic states, in the DFT code, 8 runs (87 atoms): 1,118 to 1,757 s each on 8 vCPUs (AMD EPYC, Intel Xeon).", "PBEsol single point, with a search for lower electronic states, in the DFT code, 5 runs (87 atoms): 450 to 849 s each on 8 vCPUs (AMD EPYC, AMD EPYC 9755, Intel Xeon 6975P-C).", "RPBE single point, with a search for lower electronic states, in the DFT code, 5 runs (87 atoms): 466 to 1,002 s each on 8 vCPUs (AMD EPYC, AMD EPYC 9755).", "r²SCAN relaxation, in which at least one calculation stopped for want of memory, 4 runs: 526 to 2,587 s each on 8 vCPUs (AMD EPYC, Intel Xeon).", "r²SCAN relaxation, 4 runs (87 atoms): 21 to 27 s each on one H100.", "r²SCAN single point, with a search for lower electronic states, in the DFT code (87 atoms): 71 s on one H100."]}